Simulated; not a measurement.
{"material": "amorphous Si₇₈Zr₂₂ oxynitride with 76% N", "nominal_atomic_percent": {"N": 44.97, "O": 14.2, "Si": 31.85, "Zr": 8.98}, "how_its_cells_were_made": "The learned potential PET-MAD-S 1.6 cooled 6 melts of about 98 atoms (starting temperature 3900 to 4100 K) at 86 to 90 K/ps, with its pressure corrected to DFT's, to 45% of their starting temperature, and then to 300 K in a few ps. VASP, in r²SCAN+rVV10 without spin, then relaxed each glass's atoms and volume at 0 K. Springs kept the hot anions from pairing. So fast a quench leaves more disorder than a real glass has, and the composition may really crystallise or unmix.", "cells": 6, "density": {"method": "The volume that VASP's r²SCAN+rVV10 gave after the learned potential's quench.", "known_error": "It was 4% from the measured density (root mean square) in 45 oxide glasses and dense films.", "g_per_cm3": 3.67}, "thermal_conductivity": {"method": "Calculated by the harmonic theory of Allen and Feldman, in r²SCAN+rVV10 without spin, by our plane-wave PAW DFT code. That relaxed each cell's atoms again at its volume, to 0.003 eV/Å, and found its force constants by perturbation theory, at 500 eV and Γ. They were interpolated to 4×4×4 wavevectors, with the long-ranged forces of the Born charges. A mode's diffusivity sums its couplings to the others by the heat flux, and we gave that sum's delta function a Gaussian's standard deviation of 1.6 to 1.7 meV, which is four spacings of the lower half of the modes. The modes have Bose–Einstein statistics, and the structure is frozen at every temperature. Anharmonicity, the long free paths of sound waves, any electrons' heat and a film's interfaces are left out.", "known_error": "It usually reads low, and it failed its check on films. For about 55 bulk oxide glasses at room temperature, it gave a median 0.8 of the measured value, and 0.65 to 1.1 for eight in ten. About a quarter of those were measured as diffusivities, which we multiplied by our own heat capacities. For 19 oxide and nitride films the median was 0.8 too, but that range was 0.5 to 1.6, and it predicted the changes between one laboratory's films no better than assuming none. In–Zn and In–Ga–Zn oxides read 0.45 to 0.75, and no oxide of Hf or Zr could be checked. Other temperatures are nearly unchecked, and the cold values can be much lower still, as Si₃N₄'s was at 100 K.", "numerical_tests": "In tests on three to fourteen oxide cells each, other k-points, a higher cutoff or HSE06 moved the value at 300 K by under 2%. Twice the atoms moved Al₂O₃'s by 2%, and SiO₂'s by −1 ± 8%. VASP's force constants, with our own sum, agreed within 3% in two cells.", "cautions": ["Some of these results are doubtful; see the notes after them."], "at_300_k_w_per_m_k": 1.05, "its_standard_error_over_the_cells": 0.01, "by_cell_at_300_k_w_per_m_k": {"1": 1.04, "2": 1.09, "3": 1.07, "4": 1.04, "5": 1.02, "6": 1.01}, "thermal_diffusivity_at_300_k_mm2_per_s": 0.492, "by_temperature_w_per_m_k": {"100 K": 0.406, "150 K": 0.633, "200 K": 0.81, "250 K": 0.943, "300 K": 1.05, "400 K": 1.18, "500 K": 1.27, "600 K": 1.32}, "notes_on_the_results": {"cautions": ["In cells 2 and 6, halving or doubling the Gaussian changes the value at 100 K by 10 to 13%."]}}, "minimum_thermal_conductivity": {"method": "Cahill and Pohl's formula, for comparison, with the speeds of sound from Voigt's averages of VASP's r²SCAN+rVV10 elastic constants. For those a learned potential proposed how the ions follow a strain.", "known_error": "For about 75 oxides and nitrides, the value at 300 K was a median 1.0 times the measured one, and 0.7 to 1.6 for eight in ten. Such cells' Young's moduli average about a fifth under the measured ones, so the speeds are probably a tenth low.", "longitudinal_and_transverse_speeds_km_per_s": [8.19, 4.6], "at_300_k_w_per_m_k": 1.4, "at_high_temperature_w_per_m_k": 1.9}, "thermodynamics": {"method": "Our harmonic sums over the same r²SCAN+rVV10 modes of our DFT code, at constant volume.", "known_error": "They weren't checked against measurements. They leave out anharmonicity, expansion, the glass transition and the configurational entropy.", "heat_capacity_j_per_g_k": {"100 K": 0.168, "150 K": 0.293, "200 K": 0.405, "250 K": 0.5, "300 K": 0.58, "400 K": 0.696, "500 K": 0.772, "600 K": 0.822}, "vibrational_entropy_at_300_k_j_per_k_and_mole_of_atoms": 12.3, "zero_point_energy_mev_per_atom": 101.0}, "vibrations": {"method": "Our sums over the same harmonic r²SCAN+rVV10 modes and Allen–Feldman diffusivities of our DFT code, with the cells pooled. A participation ratio is 1 where all atoms share a mode's energy equally.", "known_error": "They weren't checked against measurements. In four cells of various glasses, VASP's wavenumbers agreed within about 5 cm⁻¹ (root mean square). So small a cell describes the lowest band poorly, and overstates a localised mode's participation ratio.", "columns": ["per cent of the modes", "their mean diffusivity in mm²/s", "per cent of the conductivity at 300 K", "their mean participation ratio at Γ", "per cent of the infrared intensity at Γ, by the Born charges of every cell"], "by_wavenumber_per_cm": {"0 to 100": [2.3, 1.22, 9.5, 0.13, 0.2], "100 to 200": [10.6, 0.621, 21.4, 0.26, 1.7], "200 to 300": [12.4, 0.562, 21.1, 0.44, 3.0], "300 to 400": [13.1, 0.518, 18.3, 0.47, 5.0], "400 to 500": [12.1, 0.443, 12.6, 0.45, 8.7], "500 to 600": [9.7, 0.385, 7.4, 0.41, 9.4], "600 to 700": [7.9, 0.282, 3.6, 0.33, 8.3], "700 to 800": [7.8, 0.2, 2.0, 0.25, 15.9], "800 to 900": [8.0, 0.226, 1.8, 0.21, 19.4], "900 to 1000": [7.4, 0.226, 1.3, 0.18, 15.5], "1000 to 1100": [5.7, 0.237, 0.8, 0.15, 8.7], "1100 to 1200": [2.6, 0.148, 0.2, 0.06, 3.5], "1200 to 1300": [0.3, 0.046, 0.0, 0.02, 0.6]}}, "dielectric_response": {"method": "Perturbation theory in r²SCAN+rVV10 by our DFT code, on a shifted 2×2×2 mesh, with the ions' part from the harmonic modes at Γ. One soft mode can dominate that part in a cell, so these are medians over every cell.", "known_error": "These weren't themselves checked against measurements. In 356 oxide cells both constants were a median 2% above those of a method in VASP, whose static constant erred by about 25% against measured oxides. That one was 1.6 to 1.8 times too high for five of nine films with much La or Zr, and only 0.4 to 0.6 of the four highest measured constants, those of Nb₂O₅, SrTa₂O₆, LaLuO₃ and a bismuth borate.", "electronic_dielectric_constant": 4.55, "static_dielectric_constant": 11.8, "mean_born_charges_e": {"N": -2.6, "O": -2.22, "Si": 3.37, "Zr": 4.59}}, "run_times": ["r²SCAN+rVV10 relaxation, perturbation theory with a field and Allen–Feldman sums in our DFT code, 6 runs (98 atoms): 353 to 398 s each on 16 vCPUs (AMD EPYC)."]}